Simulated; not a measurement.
{"formula": "LaFeO4", "space_group": "I4_1/amd", "property": "band gap and magnetic moments under pressure", "method": {"name": "r²SCAN+U (U = 2.5 eV on Fe), from cells of slightly less and more volume with the shape and atoms relaxed, at 0 K", "program": "dft", "known_error": "In our tests of r²SCAN on nine mostly stiff crystals without moments, the gap's dE/d ln V was on average 1.0 eV from the measured one and its dE/dP 7 meV per GPa, though a soft crystal's error per GPa can be many times that, and those tests say nothing of a magnet's slopes."}, "notes": ["The remaining notes are on the crystal's structure and ground state.", "In our tests on oxides, the gap in r²SCAN with a U missed measured ones by 0.5 eV on average, and was about as often too wide as too narrow.", "r²SCAN+U can choose the wrong magnetic order, or give one to a crystal that really has none."], "caution": "Some of these results are doubtful; see the notes after them.", "structure": {"origin_choice": 2, "cell": {"a": 7.383, "c": 6.618}, "sites": [["La", "4a", 0, 0.75, 0.125], ["Fe", "4b", 0, 0.25, 0.375], ["O", "16h", 0, 0.0792, 0.1995]], "relaxed_in": "r²SCAN+U (U = 2.5 eV on Fe)", "starting_structure": "a calculated one from the Alexandria database"}, "values": {"gap_slope_with_pressure_meV_per_GPa": -1.2, "gap_slope_with_log_volume_eV": 0.12, "least_direct_gap_slope_with_log_volume_eV": -0.25, "log_moment_slope_with_log_volume": 0.22, "hydrostatic_bulk_modulus_GPa": 97.9}, "ground_state": {"method": "r²SCAN+U", "program": "dft", "energy_above_hull_meV_per_atom": 204, "band_gap_eV": 0.46, "magnetic_order": "ferromagnetic", "kind_of_order_is_decided_in_this_method": false}, "notes_on_the_results": {"notes": ["With 2% less and more volume (steps of 0.02 in ln V), and the shape and atoms relaxed, in the same magnetic order, the pressure changes by +2.09 and −1.83 GPa, which is a bulk modulus of 97.9 GPa. Each 1% of volume changes a by 0.46% and c by 0.07%.", "The r²SCAN+U gap changes by 0 meV when squeezed and by +4 meV when stretched, so dE/d ln V is 0.12 eV and dE/dP is −1.2 meV per GPa. The two sides differ, so that slope is rough.", "The least direct gap changes by +7 meV when squeezed and by −3 meV when stretched, so its dE/d ln V is −0.25 eV and its dE/dP is 2.5 meV per GPa. The two sides differ, so that slope is rough.", "The integral of the spin density's size, which is 0.56 μB per atom, changes by −0.44% when squeezed and by +0.44% when stretched, so d ln m/d ln V is 0.22. The net moment doesn't change.", "A slope of under 1 eV in the volume is within the method's error, so even its sign is unsure.", "The remaining notes are on the crystal's structure and ground state.", "The magnetic order is undecided, since the lowest states are too close to rank with confidence.", "The gap depends on the order: in r²SCAN+U and on the same k-points, another state, with opposed spins and no net moment, has a gap that is 0.37 eV wider."]}, "run_times": {"this_property": ["r²SCAN+U relaxation in a fixed cell, 5 runs (12 atoms, 6×6×6 k-mesh, spin-polarised): from 12 s (2 steps) to 24 s (3 steps) on 16 vCPUs (Intel Xeon), summing to 86 s.", "r²SCAN+U single point with band energies, 3 runs (12 atoms, 6×6×6 k-mesh, bands at 40 k-points, spin-polarised): 10 s each on 16 vCPUs (Intel Xeon), summing to 30 s.", "Together these used 31 vCPU-minutes."]}}